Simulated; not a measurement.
{"formula": "VMn3Pd12", "space_group": "P4/mmm", "property": "magnetic ground state among collinear orders", "method": {"name": "r²SCAN", "program": "dft", "known_error": "On metals of V to Ni other than oxides and halides in our tests, it told rightly whether a magnet has a net moment or is an antiferromagnet in 82 of 96, made strong magnets' net moments 14% too large on average, and gave moments to 13 of 22 that have no magnetic order. Its competing phases and elements may have used any of our builds. Put on one zero, their energies agreed within 0.13 meV per atom in nine of ten, but about one magnetic run in fifty ended in another state."}, "notes": ["The moments are spins alone, and a site's is that within a sphere whose radius is about 0.4 of its atom's shortest bond.", "A label such as Mn1 counts that element's sites, in the structure's order.", "Moments that are too large can reverse the polarisation's sign, as they do in iron.", "In our tests r²SCAN made most magnetic metals' net moments too large, a few by over half. A weak moment can be several times too large, and even a large one may not be real."], "caution": "Some of these results are doubtful; see the notes after them.", "values": {"magnetic_order": "ferrimagnetic", "kind_of_order_is_decided_in_this_method": true, "net_moment_μB_per_formula_unit": 13.29, "magnetisation_T": 0.66, "site_moments_μB": {"V": -1.54, "Mn1": 4.15, "Mn2": 4.19, "Pd1": 0.14, "Pd2": 0.3, "Pd3": 0.2, "Pd4": 0.16, "Pd5": 0.24}, "spin_polarisation_at_fermi_level_percent": -42, "list_of_orders": [{"order": "the ground state's order (spins opposed in none of the V–V pairs at 3.88 Å, none of the Mn1–Mn2 pairs at 3.90 Å and all of the Mn2–V pairs at 3.93 Å)", "energy_meV_per_magnetic_atom": 0}, {"order": "spins opposed in all of the V–V pairs at 3.88 Å, none of the Mn1–Mn2 pairs at 3.90 Å and all of the Mn2–V pairs at 3.93 Å", "energy_meV_per_magnetic_atom": 10.1}, {"order": "spins opposed in none of the V–V pairs at 3.88 Å, half of the Mn1–Mn2 pairs at 3.90 Å and half of the Mn2–V pairs at 3.93 Å (1.1 μB on V)", "energy_meV_per_magnetic_atom": 33}]}, "structure": {"cell": {"a": 3.883, "c": 15.654}, "sites": [["V", "1a", 0, 0, 0], ["Mn", "1b", 0, 0, 0.5], ["Mn", "2g", 0, 0, 0.251], ["Pd", "1c", 0.5, 0.5, 0], ["Pd", "1d", 0.5, 0.5, 0.5], ["Pd", "2h", 0.5, 0.5, 0.248], ["Pd", "4i", 0, 0.5, 0.1214], ["Pd", "4i", 0, 0.5, 0.3746]], "relaxed_in": "r²SCAN", "starting_structure": "a calculated one from the Alexandria database"}, "ground_state": {"method": "r²SCAN", "program": "dft", "energy_above_hull_meV_per_atom": 5}, "notes_on_the_results": {"notes": ["By their coarse meshes of k-points, the list's energies can be several meV off.", "The polarisation is averaged over about 0.1 eV, and is negative since it favours the minority spin.", "Spins are parallel out to 3.90 Å, and opposed in all of the Mn2–V pairs at 3.93 Å and in none of the Mn1–Mn1 pairs at 5.49 Å.", "This is the lowest state found from 13 collinear starts. The list's distances and energies, per V or Mn atom, are from rougher runs with fewer k-points, on the structure relaxed from parallel spins. Some spins of a parallel start turned over by themselves, so there is no relaxed parallel state to compare with. The list leaves out further states, from +35 up."]}}